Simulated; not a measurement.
{"formula": "MnPtGe", "space_group": "P-6m2", "property": "optical response and colour of a metal", "method": {"name": "r²SCAN", "program": "dft", "known_error": "In our tests on 21 metals, its reflectance near 633 nm missed the measured one by 4 percentage points in the median, but by 19 to 28 in copper, TiN and AuAl₂, and in an earlier test by 38 in VN."}, "notes": ["The spectrum is that of independent particles, without local fields or spin–orbit coupling. The free electrons' damping isn't calculated, but taken as 0.1 eV. The transitions between bands are smeared by 0.1 eV, and their lifetimes, which would smooth peaks and dips, are left out.", "A reflectance is a flat surface's at normal incidence, and the colour is that of its mirror reflection in daylight. They and ε are means over polarisations. The film is free-standing and has that mean ε, and the sunlight is AM1.5G. The sphere is far smaller than the wavelength, and a value for a range is a mean over photon energy.", "These are the figures of the magnetic order that is given, and can change much with that order. The plasma energy and colour can be far off if the moments are false.", "The lowest plasmon is taken as the first energy at which ε₁ rises through zero with an ε₂ under 2, or under 5 if that zero is sharp. The strongest peak of energy loss can lie far higher. Over 8 eV ε₁ often grazes zero, so the plasmon can be many eV wide, and another zero could have counted. Its energy hasn't been tested against measurement.", "The remaining notes are on the crystal's structure and ground state.", "r²SCAN can give a metal moments that are too large, or that the real one lacks, and can choose the wrong order.", "r²SCAN's large moments on Mn made several metals' volumes over 5% too large in our tests."], "caution": "The crystal's structure or ground state is in some doubt; see the notes after the results.", "structure": {"cell": {"a": 4.272, "c": 2.936}, "sites": [["Mn", "1a", 0, 0, 0], ["Pt", "1d", "1/3", "2/3", 0.5], ["Ge", "1f", "2/3", "1/3", 0.5]], "relaxed_in": "r²SCAN", "starting_structure": "a calculated one from the Alexandria database"}, "values": {"unscreened_plasma_energy_of_free_electrons_eV": 5.55, "polarisation_of_plasmon_and_onset": "none, as they are those of the mean ε", "lowest_plasmon_eV": 14.36, "interband_onset_eV": null, "reflectance_percent": {"450 nm": 50, "550 nm": 52, "633 nm": 50, "650 nm": 50}, "permittivity_at_633_nm": {"ε1": 4.2, "ε2": 19}, "interband_ε2": {"0.5 eV": 33, "0.75 eV": 42, "1 eV": 23, "1.25 eV": 17, "1.5 eV": 16, "2 eV": 19, "3 eV": 15, "5 eV": 9.1}, "colour_CIELAB": {"L*": 77, "a*": -2, "b*": 0, "C*": 2}, "sunlight_absorbed_by_an_opaque_piece_percent": 42, "daylight_through_a_10_nm_film_percent": 23, "width_of_hyperbolic_range_eV": 0.0, "absorption_of_a_small_sphere_in_water_um2_per_um3": {"400 to 700 nm": 14, "700 to 1350 nm": 6.8}, "mean_interband_ε2_from_800_to_2500_nm": 26}, "ground_state": {"method": "r²SCAN", "program": "dft", "energy_above_hull_meV_per_atom": 61, "magnetic_order": "ferromagnetic"}, "notes_on_the_results": {"notes": ["The mean ε₁ first rises through zero at 1.48 eV, but with an ε₂ of 16 that is too damped to count as a plasmon. The lowest zero that is sharp, or has little loss, is the plasmon at 14.36 eV. Along no principal axis does ε₁ rise through zero within 10% of 14.36 eV, so that plasmon belongs to the mean ε alone.", "Up to 8 eV, the mean ε₂ of the transitions between bands has local peaks of 44 at 0.7 eV and 20 at 2.2 eV. It is already over 1 at 0.3 eV, the lowest energy that is looked at, so no onset is given. A clear window, in which it stays under 1 just above the plasmon, is looked for only where the plasmon lies under 5 eV.", "At 633 nm, depending on the polarisation, it reflects 51% across c and 48% along c, a contrast of 3 points.", "The absorption of a small sphere of it in water has no strong, clear peak between 0.5 and 5 eV, but rises to 58 μm² per μm³ by 5 eV. The sphere's plasmon needs ε₁ near −3.5 and a small ε₂.", "From 2.28 eV to 3.60 eV, ε₁ is negative for one polarisation and positive for another, and that is the widest of several such stretches. But to count as hyperbolic it has to be larger in size than ε₂ in both, and no such range is 0.05 eV wide. Within that stretch it comes nearest at 2.48 eV, where ε is 2.9 + 19i across c and −2.9 + 19i along c.", "The remaining notes are on the crystal's structure and ground state.", "Another structure of this formula, one built by analogy with a form of MnNiGe, in space group Pnma, lies 22 meV per atom below the crystal."]}, "run_times": {"this_property": ["r²SCAN single point with independent-particle optics (3 atoms, 5,888 k-points, 51 bands, k·p interpolation between the k-points, spin-polarised): 65 s on 4 vCPUs (AMD EPYC)."]}}